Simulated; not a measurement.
{"formula": "ScInS2", "space_group": "P6_3/mmc", "property": "relaxed structure and formation energy", "method": {"name": "r²SCAN", "program": "dft", "known_error": "On compounds other than oxides and halides in our tests, it missed measured formation enthalpies by 0.06 eV per atom and volumes by 1.6% on average. Its competing phases and elements may have used any of our builds. Put on one zero, their energies agreed within 0.13 meV per atom in nine of ten, but about one magnetic run in fifty ended in another state."}, "notes": ["A learned potential took the relaxation's first steps, and DFT finished it. No distortion of lower symmetry was looked for, except any that an order of spins or orbitals brings, so the crystal may be unstable against one.", "The hull is built from a list of measured and predicted phases of these elements, in the same method. Most of those were relaxed by a learned potential and then loosely by DFT, which in a few left the potential's cell as it was.", "In our tests the cohesive energies of 22 transition metals missed by 0.4 eV per atom on average, and a compound carries its elements' errors in proportion.", "The formation energy is relative to hcp Sc (ferromagnetic in r²SCAN, unlike the real metal; the moments lower that metal by about 40 meV per Sc atom), tetragonal In and orthorhombic S₈.", "Our list of phases has no other structure of this formula, so none was compared."], "caution": "Some of these results are doubtful; see the notes after them.", "structure": {"cell": {"a": 3.738, "c": 14.89}, "sites": [["Sc", "2a", 0, 0, 0], ["In", "2c", "1/3", "2/3", 0.25], ["S", "4f", "1/3", "2/3", 0.5967]], "relaxed_in": "r²SCAN", "before_relaxation": {"source": "a calculated one, made by putting other elements into a structure from the Materials Project or the Crystallography Open Database and relaxing it with the learned potential PET-OMat", "space_group": "P6_3/mmc", "cell": {"a": 3.762, "c": 14.902}, "sites": [["Sc", "2a", 0, 0, 0], ["In", "2c", "1/3", "2/3", 0.25], ["S", "4f", "1/3", "2/3", 0.5965]]}}, "values": {"formation_energy_eV_per_atom": -1.507, "energy_above_hull_meV_per_atom": 42, "cohesive_energy_eV_per_atom": 4.59, "band_gap_eV": 0.67, "gap_is_direct": false, "least_direct_gap_eV": 1.61, "density_g_per_cm3": 4.13, "volume_Å3_per_atom": 22.52, "magnetic_order": "none", "dimensions_of_bonding": 3, "is_polar": false, "nearest_neighbours_Å": {"Sc–S": 2.59, "In–S": 3.14}, "neighbours": {"Sc": "6 S at 2.59 Å [ScS₆ octahedron]", "In": "6 S at 3.14 Å and 6 In at 3.74 Å [InS₆ trigonal prism]", "S": "3 Sc at 2.59 Å and 3 In at 3.14 Å"}, "shortest_distances_of_other_pairs_Å": {"Sc–Sc": 3.74}, "lowest_mixture_of_other_formulas": [{"formula": "Sc2S3", "space_group": "Fddd", "share_of_atoms": 0.625, "formation_energy_eV_per_atom": -2.197, "structure_is_from": "the Materials Project"}, {"formula": "InS", "space_group": "P6_3/mmc", "share_of_atoms": 0.25, "formation_energy_eV_per_atom": -0.707, "structure_is_by_analogy": true}, {"formula": "In", "share_of_atoms": 0.125}], "energy_above_that_mixture_meV_per_atom": 42}, "notes_on_the_results": {"notes": ["With a gap as narrow as this crystal's, r²SCAN can put the wrong valley lowest, as it does in Ge.", "Through its 6 S, Sc shares edges with 6 Sc and 6 In, and corners with 6 In. Through its 6 S, In shares edges with 6 Sc and 6 In, and corners with 6 Sc.", "The InS in the mixture lies 5 meV per atom below a measured form, which is in space group Pnnm (COD 1540925).", "The relaxed crystal is itself among the listed phases, one built by analogy with a form of TlScS₂.", "No moments survive from a start with parallel spins.", "The band gap is indirect, from Γ to K. The least direct gap lies at Γ.", "At its size, the gap in r²SCAN is typically 20 to 40% too narrow, by our tests, and can be under half the real one."]}, "run_times": {"relaxation_and_ground_state": ["The learned potential PET-MAD, first guess at the structure, which DFT may not use (8 atoms): 12 s on 4 vCPUs (Intel Xeon).", "r²SCAN single point, 2 runs (8 atoms): 11 s (72 k-points, spin-polarised) and 12 s (400 k-points) on 4 vCPUs (Intel Xeon Platinum 8259CL).", "r²SCAN relaxation, 2 runs (8 atoms): 6 s (300 k-points, 2 steps) and 12 s (128 k-points, 6 steps) on 4 vCPUs.", "r²SCAN single point with band energies, 2 runs (8 atoms, 243 k-points): 8 s (bands at 12 k-points) and 12 s (bands at 79 k-points) on 4 vCPUs (AMD EPYC).", "Together these used 4.9 vCPU-minutes."]}}